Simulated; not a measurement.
{"formula": "MgHgS2", "space_group": "R3m", "property": "vacancy", "of": {"defect": "S vacancy", "site": ["S", "3a", 0, 0, 0.8772], "charge": 0}, "method": {"name": "r²SCAN supercell, relaxed in a fixed cell", "program": "dft", "known_error": "In 25 pure metals the vacancy's energy was 0.3 eV from the measured one on average and up to 1.1 eV off, and five vacancies other than O's in compounds with a gap were 0.2 to 1.1 eV too low; no alloy or metallic compound was checked, and of magnetic compounds only two oxides, whose O vacancies were 0.3 and 0.9 eV too high."}, "notes": ["It is in a supercell of 64 atoms that repeats every 11.6 Å.", "In the compound the chemical potential of S is at most its element's, and wherever it is lower, the vacancy costs less by as much.", "Only the neutral defect was calculated, though in a crystal with a gap a charged one may cost less.", "An element's sites are numbered in the order in which the structure lists them.", "The values leave out spin–orbit coupling."], "caution": "The crystal's structure or ground state is in some doubt; see the notes after the results.", "structure": {"cell": {"a": 4.107, "c": 19.958}, "sites": [["Mg", "3a", 0, 0, 0], ["Hg", "3a", 0, 0, 0.4967], ["S", "3a", 0, 0, 0.3685], ["S", "3a", 0, 0, 0.8772]], "relaxed_in": "r²SCAN", "starting_structure": "a calculated one from the Alexandria database"}, "values": {"formation_energy_with_its_atom_put_in_its_element_eV": 1.62, "the_same_with_no_atom_moved_eV": 2.95, "element_as": "orthorhombic S₈ (space group Fddd)", "change_of_net_moment_muB": 0.0}, "ground_state": {"method": "r²SCAN", "program": "dft", "energy_above_hull_meV_per_atom": 40, "magnetic_order": "none"}, "notes_on_the_results": {"notes": ["Of the sites that DFT relaxed, the cheapest is S2.", "Relaxing moves the nearest atoms: 1 Mg by 0.54 Å outwards; 3 Hg by 0.67 Å inwards. The distances that shorten by 0.4 Å or more, to under 3.6 Å, are 3 Hg–Hg from 4.11 to 2.93 Å.", "The crystal's gap in r²SCAN is 1.13 eV, and the vacancy leaves no level deep in it, and no free electrons or holes. Its filled levels lie in the valence band or near it, so any electrons that it frees lie that low, which doesn't rule out a deep donor.", "A learned potential (PET-OMat) gave DFT its first guesses, and found no other low minimum by pushing the atoms around this vacancy. From the undistorted crystal, DFT reached the same energy. Also relaxed: S1, 1.13 eV higher (its largest move is Hg's 1.33 Å and its shortest new contact is Hg–Mg at 3.22 Å).", "The remaining notes are on the crystal's structure and ground state.", "Another structure of this formula, one from Alexandria in space group Pna2_1, lies 5 meV per atom below the crystal.", "Without spin–orbit coupling, a narrow gap in r²SCAN of a compound of Sb, Te, Hg or Tl can be too wide as well as too narrow."]}, "run_times": {"this_property": ["The learned potential PET-OMat, relaxations of a supercell with a vacancy (63 atoms, 2 defect positions): 42 s on 16 vCPUs (AMD EPYC).", "r²SCAN relaxation in a fixed cell, 5 runs (4 k-points): from 17 s (63 atoms, 6 steps) to 23 s (63 atoms, 11 steps) on 16 vCPUs (AMD EPYC), summing to 98 s.", "r²SCAN single point, 9 runs (63 atoms): from 17 s (4 k-points, spin-polarised) to 31 s (3×3×3 k-mesh) on 16 vCPUs (AMD EPYC), summing to 3.1 min.", "r²SCAN single point, 3 runs: from 12 s (4 atoms, 432 k-points) to 26 s (63 atoms, 4 k-points) on 4 vCPUs (AMD EPYC), summing to 62 s.", "Together these used 91 vCPU-minutes.", "Its runs, timed or not, include those on the perfect crystal, but not any shared ones behind its element's energy."]}}